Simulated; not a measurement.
{"formula": "BeO", "crystal": "BeO", "space_group": "P6_3mc", "property": "how much a point defect lowers the lattice thermal conductivity", "of": {"defect": "Zn on Be's site", "site": "2b (0.3333, 0.6667, 0.0001)", "charge": -2, "unpaired_electrons": 0, "guest's_distance_from_that_site_in_r²SCAN_Å": 0.15, "masses_amu": {"Zn": 65.4, "Be": 9.0}, "1e20_per_cm3_as_percent_of_the_atoms": 0.069}, "series": ["Defects on Be's site in BeO, at a charge of −2, as scatterers of heat", "Zn on Be's site in BeO, at each charge, as a scatterer of heat", "Zn on Be's site in different crystals, at a charge of −2, as a scatterer of heat"], "method": {"programs": "VASP 6.6.1 for the forces, phono3py 4.13 for three-phonon scattering and the Boltzmann equation, FourPhonon 1.3 for four-phonon scattering, and our own scripts for the sum over the three lowest branches, isotope scattering (by Tamura's formula), relaxations, force constants and T-matrix", "steps": ["The defect's spin and starting structure were taken from a separate search of ours in VASP, among several structures. By that search's energies in r²SCAN, set against HSE06's band edges, this is its stable charge for Fermi levels from 8.66 to 9.56 eV above the valence-band top, in a gap of 9.56 eV.", "It was relaxed in r²SCAN in supercells of 72 and 192 sites, and from r²SCAN's structure in HSE06 and in PBEsol in 72, each at that method's own lattice constants, in a uniform background charge. Since one k-point can distort a defect in the small supercell, r²SCAN relaxed it there with 3 symmetric ones, and the force that one alone then leaves was taken out of the other two methods' relaxations. Its distances and stretching constants are given for the large supercell in r²SCAN, and for the small one in the other two.", "In each of those, force constants were calculated for the guest and its first neighbours, and for any far-moved or spin-bearing atoms and their neighbours, by moves of ±0.02 Å, with symmetry used for equivalent atoms. In r²SCAN's small supercell that was done for the nearest 22 atoms, out to about the second neighbours, and every method takes the outer ones' part from there. HSE06 and PBEsol take the change from the small supercell to the large one from r²SCAN. Further out, to about 7 Å, the change in the force constants comes from the defect's strain and the pure crystal's third-order constants.", "Each phonon's rate of scattering is the T-matrix's, which holds to all orders for one defect in an endless crystal (after Mingo and others, 2010). It's averaged over the defect's orientations, multiplied by the concentration, and added to the phonon's other rates. A rate that is given for a frequency is a weighted mean over the phonons within about 12% of it, each scaled to it as the fourth power (or within about 20% and as the square, for the pure crystal's). So near a sharp resonance it can be far from the rate at that very frequency. Mass and bonds interfere, so their separate parts don't add up to the whole. A resonance here is a frequency at which one scattering channel's phase shift rises through an odd multiple of π/2, where that channel scatters as strongly as it can. It may be sharp or very broad, and is counted only if the shift goes on by at least 0.1π before it falls back. The shifts are found with the crystal's spectrum smoothed over about 0.2% of its highest frequency, so a resonance that needs a sharper feature of that spectrum, such as a flat band's edge, isn't counted. In 200 tests on coarser grids of frequencies and wavevectors, 96% gave the same result within 3%. In the others the lowest resonance moved by up to 60%, or was found on only one grid.", "The pure crystal was relaxed in each method, at 0 K and with no thermal expansion. HSE06's was relaxed in r²SCAN with the hybrid's change in the forces and stress added, as found in a supercell of 72 atoms.", "Its harmonic force constants come from moving each atom by ±0.02 Å, in r²SCAN in a supercell of 192 atoms. HSE06's and PBEsol's are those, plus the method's own difference from r²SCAN in 72 atoms. Each supercell has one k-point, away from Γ, and a cutoff of 420 eV. The dipoles' long-range part has VASP's Born charges in PBEsol, and the electronic permittivity in r²SCAN from our DFT code. It's multiplied by 0.97 in HSE06 and 0.87 in PBEsol, as fitted to their distant force constants.", "Its third- and fourth-order constants were fitted to the forces in small, randomly shaken supercells, in r²SCAN and in PBEsol. HSE06 has no fit of its own. It takes r²SCAN's, with the third order multiplied by 1.06, the ratio of the two methods' cubic forces in one shaken supercell.", "The conductivity is the lattice's alone, with three-phonon, four-phonon and natural isotope scattering, and is a mean over directions unless one is named. Relaxation times were summed over a mesh of 10,625 wavevectors, except in the three lowest branches, which our own script summed over 6,000 distinct ones that crowd towards Γ. There the three- and four-phonon rates are interpolated, with the three-phonon ones near Γ calculated on meshes two and four times as fine. For longer waves than were calculated, both are taken to fall as the square of the frequency. What the full solution of the Boltzmann equation adds to the relaxation times' result was taken from a mesh of 2,025 wavevectors, and the tunnelling between branches was added."], "known_error": "This method missed our pass mark against measurements at 300 K. For 11 impurities that give few free carriers, r²SCAN's added thermal resistivity is typically off by a factor of 1.6, either way, where the mark was 1.5. The worst three are off by 2.5 to 3, and the conductivity itself typically by 22%. Of 21 pairs of their samples that differ clearly, 15 are in the right order. A twelfth impurity gave no result. No oxide is in that check. It's much worse for dopants that give free carriers. For five in Si, 3C-SiC and GaN, the measured added resistivity is typically four times r²SCAN's, and can be far more, probably because the carriers' own scattering is left out. So these values aren't those of a crystal with that many free carriers. The change in the force constants is cut off beyond the nearest atoms, in every method alike. Against r²SCAN's own forces for a frozen sound wave, on ten dopants, that put the bonds' part of the scattering off by about 10% in the middle of the acoustic band, and by a typical factor of 1.5 (2.7 at worst) at the lowest frequencies tested, either way. Against published calculations of 12 defects, r²SCAN's added resistivity is within 40% for nine. For three shallow dopants it's about two to four times smaller than theirs, which we haven't explained."}, "results": {"r²SCAN": {"mean_conductivity_at_300_K_without_free_carriers_W_per_m_K": {"pure": 348, "1e17 per cm³": 347, "1e18 per cm³": 334, "1e19 per cm³": 257, "1e20 per cm³": 95.5, "1e21 per cm³": 22.8}, "defects_per_cm3_that_lower_it_by": {"a tenth": 2.9e+18, "half": 3.2e+19}, "with_1e20_defects_per_cm3": {"fall_at_300_K_percent": 73, "added_thermal_resistivity_at_300_K_m_K_per_kW": 7.6, "conductivity_at_300_K_with_part_of_the_scattering_W_per_m_K": {"the change of mass alone": 187, "the change of the bonds alone": 114}, "other_conductivities_W_per_m_K": {"across c, at 300 K": {"pure": 346, "with_defects": 94.4}, "along c, at 300 K": {"pure": 353, "with_defects": 97.8}, "at 200 K": {"pure": 692, "with_defects": 115}, "at 400 K": {"pure": 228, "with_defects": 85.0}, "at 600 K": {"pure": 131, "with_defects": 67.7}, "with boundaries that limit free paths to 20 nm, at 300 K": {"pure": 55.0, "with_defects": 34.1}, "with boundaries that limit free paths to 100 nm, at 300 K": {"pure": 155, "with_defects": 58.6}, "with boundaries that limit free paths to 1000 nm, at 300 K": {"pure": 291, "with_defects": 78.8}}, "below_which_half_of_the_heat_is_carried_by_relaxation_times_at_300_K": {"frequency_THz": {"pure": 11}, "free_path_nm": {"pure": 87}}, "mean_scattering_rates_of_phonons_at_300_K_per_ns": {"3 THz": {"by_the_defects": 27, "by_their_mass_alone": 3.2, "by_their_bonds_alone": 5.3, "in_the_pure_crystal": 11}, "4 THz": {"by_the_defects": 420, "by_their_mass_alone": 17, "by_their_bonds_alone": 34, "in_the_pure_crystal": 22}, "6 THz": {"by_the_defects": 150, "by_their_mass_alone": 360, "by_their_bonds_alone": 220, "in_the_pure_crystal": 56}, "8 THz": {"by_the_defects": 240, "by_their_mass_alone": 110, "by_their_bonds_alone": 200, "in_the_pure_crystal": 85}, "12 THz": {"by_the_defects": 210, "by_their_mass_alone": 52, "by_their_bonds_alone": 200, "in_the_pure_crystal": 73}, "16 THz": {"by_the_defects": 270, "by_their_mass_alone": 65, "by_their_bonds_alone": 270, "in_the_pure_crystal": 89}}}, "lowest_resonance": {"frequency_THz": 3.7}, "the_guest's_neighbours": [{"to": "2 O", "distance_Å": 1.98, "stretching_constant_eV_per_Å2": 7.6}, {"to": "1 O", "distance_Å": 2.09, "stretching_constant_eV_per_Å2": 4.5}, {"to": "1 Be", "distance_Å": 2.12, "stretching_constant_eV_per_Å2": 7.1}, {"to": "1 O", "distance_Å": 2.41, "stretching_constant_eV_per_Å2": 2.4}], "Be's_neighbours_in_the_pure_crystal": [{"to": "3 O", "distance_Å": 1.64, "stretching_constant_eV_per_Å2": 5.0}, {"to": "1 O", "distance_Å": 1.65, "stretching_constant_eV_per_Å2": 4.6}], "principal_stiffnesses_against_moving_that_atom_alone_eV_per_Å2": {"Zn": [10.5, 11.6, 19.6], "Be in the pure crystal": [15.8, 16.9, 16.9]}}, "HSE06": {"mean_conductivity_at_300_K_without_free_carriers_W_per_m_K": {"pure": 377, "1e17 per cm³": 376, "1e18 per cm³": 362, "1e19 per cm³": 278, "1e20 per cm³": 103, "1e21 per cm³": 25.0}, "defects_per_cm3_that_lower_it_by": {"a tenth": 2.8e+18, "half": 3.1e+19}, "with_1e20_defects_per_cm3": {"fall_at_300_K_percent": 73, "added_thermal_resistivity_at_300_K_m_K_per_kW": 7.1, "conductivity_at_300_K_with_part_of_the_scattering_W_per_m_K": {"the change of mass alone": 196, "the change of the bonds alone": 123}, "other_conductivities_W_per_m_K": {"across c, at 300 K": {"pure": 374, "with_defects": 101}, "along c, at 300 K": {"pure": 385, "with_defects": 105}, "at 200 K": {"pure": 749, "with_defects": 124}, "at 400 K": {"pure": 249, "with_defects": 91.6}, "at 600 K": {"pure": 146, "with_defects": 73.9}, "with boundaries that limit free paths to 20 nm, at 300 K": {"pure": 56.8, "with_defects": 35.3}, "with boundaries that limit free paths to 100 nm, at 300 K": {"pure": 162, "with_defects": 61.3}, "with boundaries that limit free paths to 1000 nm, at 300 K": {"pure": 312, "with_defects": 82.8}}, "below_which_half_of_the_heat_is_carried_by_relaxation_times_at_300_K": {"frequency_THz": {"pure": 11}, "free_path_nm": {"pure": 92}}, "mean_scattering_rates_of_phonons_at_300_K_per_ns": {"3 THz": {"by_the_defects": 24, "by_their_mass_alone": 3.0, "by_their_bonds_alone": 4.7, "in_the_pure_crystal": 12}, "4 THz": {"by_the_defects": 390, "by_their_mass_alone": 16, "by_their_bonds_alone": 27, "in_the_pure_crystal": 22}, "6 THz": {"by_the_defects": 140, "by_their_mass_alone": 340, "by_their_bonds_alone": 220, "in_the_pure_crystal": 51}, "8 THz": {"by_the_defects": 250, "by_their_mass_alone": 120, "by_their_bonds_alone": 190, "in_the_pure_crystal": 75}, "12 THz": {"by_the_defects": 210, "by_their_mass_alone": 52, "by_their_bonds_alone": 200, "in_the_pure_crystal": 73}, "16 THz": {"by_the_defects": 260, "by_their_mass_alone": 74, "by_their_bonds_alone": 260, "in_the_pure_crystal": 85}}}, "lowest_resonance": {"frequency_THz": 3.7}, "the_guest's_neighbours": [{"to": "2 O"}, {"to": "1 O"}, {"to": "1 Be", "distance_Å": 2.11, "stretching_constant_eV_per_Å2": 7.6}, {"to": "1 O", "distance_Å": 2.42, "stretching_constant_eV_per_Å2": 2.1}], "Be's_neighbours_in_the_pure_crystal": [{"to": "3 O", "distance_Å": 1.64}, {"to": "1 O", "distance_Å": 1.65, "stretching_constant_eV_per_Å2": 5.1}], "principal_stiffnesses_against_moving_that_atom_alone_eV_per_Å2": {"Zn": [10.6, 12.2, 19.7], "Be in the pure crystal": [16.7, 17.8, 17.8]}}, "PBEsol": {"mean_conductivity_at_300_K_without_free_carriers_W_per_m_K": {"pure": 366, "1e17 per cm³": 365, "1e18 per cm³": 351, "1e19 per cm³": 269, "1e20 per cm³": 98.4, "1e21 per cm³": 23.0}, "defects_per_cm3_that_lower_it_by": {"a tenth": 2.7e+18, "half": 3.1e+19}, "with_1e20_defects_per_cm3": {"fall_at_300_K_percent": 73, "added_thermal_resistivity_at_300_K_m_K_per_kW": 7.4, "conductivity_at_300_K_with_part_of_the_scattering_W_per_m_K": {"the change of mass alone": 189, "the change of the bonds alone": 116}, "other_conductivities_W_per_m_K": {"across c, at 300 K": {"pure": 362, "with_defects": 97.1}, "along c, at 300 K": {"pure": 376, "with_defects": 101}, "at 200 K": {"pure": 738, "with_defects": 116}, "at 400 K": {"pure": 241, "with_defects": 88.1}, "at 600 K": {"pure": 140, "with_defects": 70.9}, "with boundaries that limit free paths to 20 nm, at 300 K": {"pure": 55.7, "with_defects": 34.7}, "with boundaries that limit free paths to 100 nm, at 300 K": {"pure": 158, "with_defects": 59.8}, "with boundaries that limit free paths to 1000 nm, at 300 K": {"pure": 301, "with_defects": 79.4}}, "below_which_half_of_the_heat_is_carried_by_relaxation_times_at_300_K": {"frequency_THz": {"pure": 10}, "free_path_nm": {"pure": 91}}, "mean_scattering_rates_of_phonons_at_300_K_per_ns": {"3 THz": {"by_the_defects": 330, "by_their_mass_alone": 3.5, "by_their_bonds_alone": 32, "in_the_pure_crystal": 12}, "4 THz": {"by_the_defects": 310, "by_their_mass_alone": 20, "by_their_bonds_alone": 350, "in_the_pure_crystal": 22}, "6 THz": {"by_the_defects": 190, "by_their_mass_alone": 340, "by_their_bonds_alone": 130, "in_the_pure_crystal": 49}, "8 THz": {"by_the_defects": 230, "by_their_mass_alone": 100, "by_their_bonds_alone": 200, "in_the_pure_crystal": 70}, "12 THz": {"by_the_defects": 220, "by_their_mass_alone": 57, "by_their_bonds_alone": 210, "in_the_pure_crystal": 74}, "16 THz": {"by_the_defects": 250, "by_their_mass_alone": 75, "by_their_bonds_alone": 250, "in_the_pure_crystal": 94}}}, "lowest_resonance": {"frequency_THz": 3.1}, "the_guest's_neighbours": [{"to": "2 O"}, {"to": "1 O"}, {"to": "1 Be", "distance_Å": 2.13, "stretching_constant_eV_per_Å2": 6.6}, {"to": "1 O", "distance_Å": 2.41, "stretching_constant_eV_per_Å2": 2.3}], "Be's_neighbours_in_the_pure_crystal": [{"to": "3 O", "distance_Å": 1.65, "stretching_constant_eV_per_Å2": 5.6}, {"to": "1 O", "distance_Å": 1.65, "stretching_constant_eV_per_Å2": 5.1}], "principal_stiffnesses_against_moving_that_atom_alone_eV_per_Å2": {"Zn": [10.1, 10.5, 17.6], "Be in the pure crystal": [16.0, 17.0, 17.0]}}}, "structure": {"host": {"cell_in_Å": {"r²SCAN": {"a": 2.693, "c": 4.374}, "HSE06": {"a": 2.684, "c": 4.36}, "PBEsol": {"a": 2.694, "c": 4.376}}, "sites_in_r²SCAN": [["Be", "2b", 0.3333, 0.6667, 0.0001], ["O", "2b", 0.3333, 0.6667, 0.3779]], "starting_structure": "a measured one from the Crystallography Open Database"}, "the_guest's_place_in_r²SCAN_as_fractions_of_the_cell": [0.363, 0.635, 0.007], "nearby_atoms_in_r²SCAN_in_Å_from_the_guest_with_x_along_a_and_y_in_the_plane_of_a_and_b": [["Zn", 0.0, 0.0, 0.0], ["O", -0.14, 1.85, -0.7], ["O", -1.67, -0.8, -0.7], ["O", 1.63, -0.94, -0.91], ["Be", 1.07, -0.62, 1.72], ["O", -0.19, 0.11, 2.4], ["Be", 1.25, -2.24, -0.07], ["Be", 2.57, 0.04, -0.07], ["Be", 1.21, 2.39, -0.04], ["Be", -1.46, -2.24, -0.04], ["O", -0.11, 0.07, -2.77], ["Be", 1.31, -0.75, -2.37], ["Be", -0.12, 1.66, -2.27], ["Be", -1.5, -0.72, -2.27], ["Be", -1.51, -0.72, 2.27], ["Be", -1.46, 2.42, -0.04], ["Be", -0.13, 1.67, 2.27], ["Be", -2.83, 0.06, -0.04]]}, "notes": {"on all the methods": ["These values are for this defect alone, spread at random, with no clusters or precipitates. The higher concentrations may be far more than the crystal can dissolve.", "A charged defect comes with free carriers or with other defects that balance its charge, and their own scattering is left out, as is any heat that carriers conduct. For a shallow dopant, the free carriers can scatter more than the dopant does.", "The charge's pull on the ions is included only within the supercell. In 16 tests in r²SCAN, carrying it on to 11 Å by Coulomb's law typically raised the added resistivity by about 10% (from −4 to +21%), so it's probably a little low here, unless other charges screen that pull. The rates at the lowest frequencies typically rose by half, and at most nearly threefold, while some others fell. In 56 more tests it moved the lowest resonance by over 10% in about a tenth, and at most by a factor of two.", "Spin–orbit coupling is left out.", "In r²SCAN, the added resistivity at 1e20 per cm³ changes by 1.3% without the finest mesh of wavevectors, by relaxation times, and by 2.1% if the second neighbours' own force constants come from the strain alone.", "The pure crystal's own force constants and scattering rates were calculated once beforehand, in 112 core-hours, which the runs below leave out.", "VASP prints its BRMIX warning once in a charged cell's first, rough run, since that starts from neutral atoms' density. That one is harmless."]}, "run_times": ["r²SCAN relaxation in VASP (72 atoms): 710 s on 32 vCPUs (Intel Xeon).", "r²SCAN relaxation in VASP, 3 runs (72 to 192 atoms): 268 to 1,669 s each on 16 vCPUs (AMD EPYC, Intel Xeon).", "r²SCAN force constants in VASP, 7 runs (72 to 192 atoms): 890 to 2,714 s each on 16 vCPUs (AMD EPYC, Intel Xeon).", "the change in the force constants, and the supercell's stability, 4 runs: 1 to 2 s each on 4 vCPUs (AMD EPYC).", "the T-matrix, and the Boltzmann equation in phono3py, 3 runs: 187 to 273 s each on 16 vCPUs (AMD EPYC, Intel Xeon).", "the scattering's phase shifts, for any resonances, 3 runs: 59 to 62 s each on 16 vCPUs (AMD EPYC, Intel Xeon).", "HSE06 relaxation in VASP (72 atoms): 558 s on 16 vCPUs (AMD EPYC).", "HSE06 force constants in VASP, 2 runs (72 atoms): 935 to 2,664 s each on 16 vCPUs (AMD EPYC, Intel Xeon).", "PBEsol relaxation in VASP (72 atoms): 135 s on 16 vCPUs (Intel Xeon).", "PBEsol force constants in VASP (72 atoms): 844 s on 16 vCPUs (AMD EPYC)."]}